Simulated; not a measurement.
{"series": "XPS shifts: pairs of H in oxygen vacancies in amorphous In–Ga–Zn oxides with In:Ga = 3:1", "what_changes": "Zn's share of the cations, and the rate of cooling where the members' names differ in it", "about": "These values are gathered from the members' own records, and the series may have further members that aren't given here. A pair of members is compared in the methods that have both. The methods disagree on it if two put it in opposite orders, each by more than any stated margin, and it's otherwise too close to tell if one is within that margin. Signs are counted likewise. A percentage is null where the mean size is within the margin. Agreement between methods doesn't show that they're right.", "quantities": [{"quantity": "the mean over a film of the In 3d shift of the nearest metal to an H on metal at charge 0, with the hole, in eV", "methods_and_checks": ["Plane-wave PAW DFT in VASP 6.6.1, with the potentials In_d, Ga_d_GW, Zn, O and H, at 450 eV, in a periodic amorphous cell of about 72 metal atoms, made self-consistent at the one k-point (¼, ¼, ¼). Each run begins with a rough one in PBEsol, which in a charged cell gives a BRMIX warning, as it starts from neutral atoms. Every run is a single point at a structure that r²SCAN relaxed in our DFT code, in a cell that a learned potential had quenched. A defect's structure is a minimum from a search about one site. It needn't be the lowest there, nor its charge the stable one. The cell has one defect for about 100 O, and a uniform background cancels any charge. Its O are matched to the perfect film's by the least movement, which also names any vacant site, and a distance from the defect is from the nearest of that site and its H. r²SCAN and LAK are meta-GGAs, and HSE06 is a screened hybrid. A shift is a core electron's binding energy, as XPS sees it, less its element's mean in the perfect cell. An initial-state shift has no hole, and is that of the depth of r²SCAN's 1s level, for the metals too. A shift with the hole comes from the cost in total energy of taking an electron from one atom's O 1s, In 3d, Ga 2p or Zn 2p shell and out of the cell, while the valence electrons relax, without spin, and the atoms and the other core electrons are held. That cost less the 1s level's depth is set against its mean over eight O, or two atoms of that metal, drawn at random from the perfect cell, and the difference is added to the initial-state shift. A defect's cell is aligned with the perfect one on the levels of the half of the atoms that lie furthest from the defect. The atoms described are any hydroxyl's O, the nearest metal to any H on metal and, where electrons are trapped, the nearby metal or pair of metals whose spheres gain most s electrons in r²SCAN. Beside an H, those must also match the metals that hold the electrons in our DFT code. If that leaves no O or no metal, the most changed one is added, which is that within 4 Å whose 1s level the defect moves most, up or down. In, Ga and Zn count as bonded to O within 2.65, 2.35 and 2.5 Å, and to H within 2.45, 2.2 and 2.25, and H to O within 1.3. An initial-state shift can have the wrong sign beside a defect: in our first 450 or so defects, r²SCAN's hole added 0.4 to 1.0 eV at a hydroxyl, and took 0.3 to 1.0 eV from a metal with trapped electrons, 0.2 ± 0.1 from a hydride's metal and 0.1 ± 0.2 from an O beside a vacancy. Beside a charged defect that was alone, with no free carriers, the shifts would be roughly 0.2 eV higher for each positive charge and lower for each negative one, which can be 100% of them, and that isn't added. The few drawn atoms leave the zero of the shifts with a hole unsure by about 0.04 eV, or 8% of a shift of 0.5 eV. In five defects' cells, a cutoff of 600 eV or four k-points moved r²SCAN's shifts by at most 0.01 eV, or 2% of their mean size. Between gases, such shifts were within about 5% of those of PySCF with all electrons, though each metal had only two or three gases. No larger cell was tried, and no second code has repeated a film. Against hydroxyls' measured O 1s shifts in eight crystalline hydroxides and oxyhydroxides, r²SCAN's were 14% (0.16 eV) off on average, mostly too small, which passes our bar of 25%. LAK's and HSE06's were 12% off. In amorphous InGaZnO₄, ZnGa₂O₄ and ZnAl₂O₄, seven separations of O 1s from a metal's line, less the same in that metal's own oxide, were 92% (0.23 eV) off in r²SCAN, which misses that bar, though the sources themselves scatter by 0.1 to 0.3 eV. The shifts of metal–metal bonds in GaSe and InSe had the right sign and were 33% too small, but are too few for a test. No shift at a vacancy or a hydride was checked. Sites with no such form, which can be most of them, give no value. Two sites that lead to one form count once, and a quantity is over those that have it in all its methods. The methods share their atoms, so they can agree on a difference that is only the sample's scatter."], "members": [{"member": "In:Ga:Zn = 3:1:0, cooled at 10 K/ps", "note": "Over 7 values, with a standard error of about 0.09.", "r²SCAN": -0.11, "LAK": -0.11, "HSE06": -0.12}, {"member": "In:Ga:Zn = 3:1:1, cooled at 10 K/ps", "note": "Over 6 values, with a standard error of about 0.16. In 1, the form relaxes to another structure in HSE06.", "r²SCAN": 0.11, "LAK": 0.11, "HSE06": 0.1}, {"member": "In:Ga:Zn = 3:1:2, cooled at 10 K/ps", "note": "Over 8 values, with a standard error of about 0.07. In 3, the form leaves a lasting rearrangement of the film. In 1, the form lies over another that a wider search found at its site.", "r²SCAN": 0.12, "LAK": 0.12, "HSE06": 0.13}], "agreement": {"margin": 0.22, "all methods": {"on_each_member's_sign": {"agree": 0, "disagree": 0, "too_close_to_tell": 3}, "on_each_pair's_order": {"agree": 1, "disagree": 0, "too_close_to_tell": 2}}, "LAK against r²SCAN": {"on_each_member's_sign": {"agree": 0, "disagree": 0, "too_close_to_tell": 3}, "on_each_pair's_order": {"agree": 1, "disagree": 0, "too_close_to_tell": 2}, "mean_difference": 0.0, "mean_absolute_difference_as_percent_of_the_mean_size": null, "mean_absolute_difference_in_changes_between_members_as_percent_of_their_mean_size": null}, "HSE06 against r²SCAN": {"on_each_member's_sign": {"agree": 0, "disagree": 0, "too_close_to_tell": 3}, "on_each_pair's_order": {"agree": 1, "disagree": 0, "too_close_to_tell": 2}, "mean_difference": -0.00333, "mean_absolute_difference_as_percent_of_the_mean_size": null, "mean_absolute_difference_in_changes_between_members_as_percent_of_their_mean_size": null}}}, {"quantity": "the mean over a film of the O 1s shift of a hydroxyl's O at charge +2, with the hole, in eV", "methods_and_checks": ["Plane-wave PAW DFT in VASP 6.6.1, with the potentials In_d, Ga_d_GW, Zn, O and H, at 450 eV, in a periodic amorphous cell of about 72 metal atoms, made self-consistent at the one k-point (¼, ¼, ¼). Each run begins with a rough one in PBEsol, which in a charged cell gives a BRMIX warning, as it starts from neutral atoms. Every run is a single point at a structure that r²SCAN relaxed in our DFT code, in a cell that a learned potential had quenched. A defect's structure is a minimum from a search about one site. It needn't be the lowest there, nor its charge the stable one. The cell has one defect for about 100 O, and a uniform background cancels any charge. Its O are matched to the perfect film's by the least movement, which also names any vacant site, and a distance from the defect is from the nearest of that site and its H. r²SCAN and LAK are meta-GGAs, and HSE06 is a screened hybrid. A shift is a core electron's binding energy, as XPS sees it, less its element's mean in the perfect cell. An initial-state shift has no hole, and is that of the depth of r²SCAN's 1s level, for the metals too. A shift with the hole comes from the cost in total energy of taking an electron from one atom's O 1s, In 3d, Ga 2p or Zn 2p shell and out of the cell, while the valence electrons relax, without spin, and the atoms and the other core electrons are held. That cost less the 1s level's depth is set against its mean over eight O, or two atoms of that metal, drawn at random from the perfect cell, and the difference is added to the initial-state shift. A defect's cell is aligned with the perfect one on the levels of the half of the atoms that lie furthest from the defect. The atoms described are any hydroxyl's O, the nearest metal to any H on metal and, where electrons are trapped, the nearby metal or pair of metals whose spheres gain most s electrons in r²SCAN. Beside an H, those must also match the metals that hold the electrons in our DFT code. If that leaves no O or no metal, the most changed one is added, which is that within 4 Å whose 1s level the defect moves most, up or down. In, Ga and Zn count as bonded to O within 2.65, 2.35 and 2.5 Å, and to H within 2.45, 2.2 and 2.25, and H to O within 1.3. An initial-state shift can have the wrong sign beside a defect: in our first 450 or so defects, r²SCAN's hole added 0.4 to 1.0 eV at a hydroxyl, and took 0.3 to 1.0 eV from a metal with trapped electrons, 0.2 ± 0.1 from a hydride's metal and 0.1 ± 0.2 from an O beside a vacancy. Beside a charged defect that was alone, with no free carriers, the shifts would be roughly 0.2 eV higher for each positive charge and lower for each negative one, which can be 100% of them, and that isn't added. The few drawn atoms leave the zero of the shifts with a hole unsure by about 0.04 eV, or 8% of a shift of 0.5 eV. In five defects' cells, a cutoff of 600 eV or four k-points moved r²SCAN's shifts by at most 0.01 eV, or 2% of their mean size. Between gases, such shifts were within about 5% of those of PySCF with all electrons, though each metal had only two or three gases. No larger cell was tried, and no second code has repeated a film. Against hydroxyls' measured O 1s shifts in eight crystalline hydroxides and oxyhydroxides, r²SCAN's were 14% (0.16 eV) off on average, mostly too small, which passes our bar of 25%. LAK's and HSE06's were 12% off. In amorphous InGaZnO₄, ZnGa₂O₄ and ZnAl₂O₄, seven separations of O 1s from a metal's line, less the same in that metal's own oxide, were 92% (0.23 eV) off in r²SCAN, which misses that bar, though the sources themselves scatter by 0.1 to 0.3 eV. The shifts of metal–metal bonds in GaSe and InSe had the right sign and were 33% too small, but are too few for a test. No shift at a vacancy or a hydride was checked. Sites with no such form, which can be most of them, give no value. Two sites that lead to one form count once, and a quantity is over those that have it in all its methods. The methods share their atoms, so they can agree on a difference that is only the sample's scatter."], "members": [{"member": "In:Ga:Zn = 3:1:0, cooled at 10 K/ps", "note": "Over 8 values, with a standard error of about 0.16. In 1, the form leaves a lasting rearrangement of the film.", "r²SCAN": 1.69, "LAK": 1.82, "HSE06": 1.7}, {"member": "In:Ga:Zn = 3:1:1, cooled at 10 K/ps", "note": "Over 8 values, with a standard error of about 0.16. In 1, the form leaves a lasting rearrangement of the film.", "r²SCAN": 1.46, "LAK": 1.6, "HSE06": 1.47}, {"member": "In:Ga:Zn = 3:1:2, cooled at 10 K/ps", "note": "Over 7 values, with a standard error of about 0.14. In 2, the form leaves a lasting rearrangement of the film.", "r²SCAN": 1.46, "LAK": 1.61, "HSE06": 1.48}], "agreement": {"margin": 0.23, "all methods": {"on_each_member's_sign": {"agree": 3, "disagree": 0}, "on_each_pair's_order": {"agree": 0, "disagree": 0, "too_close_to_tell": 3}}, "LAK against r²SCAN": {"on_each_member's_sign": {"agree": 3, "disagree": 0}, "on_each_pair's_order": {"agree": 0, "disagree": 0, "too_close_to_tell": 3}, "mean_difference": 0.14, "mean_absolute_difference_as_percent_of_the_mean_size": 9.1, "mean_absolute_difference_in_changes_between_members_as_percent_of_their_mean_size": null}, "HSE06 against r²SCAN": {"on_each_member's_sign": {"agree": 3, "disagree": 0}, "on_each_pair's_order": {"agree": 0, "disagree": 0, "too_close_to_tell": 3}, "mean_difference": 0.0133, "mean_absolute_difference_as_percent_of_the_mean_size": 0.9, "mean_absolute_difference_in_changes_between_members_as_percent_of_their_mean_size": null}}}, {"quantity": "the mean over a film of the O 1s shift of the most changed O within 4 Å at charge 0, with the hole, in eV", "methods_and_checks": ["Plane-wave PAW DFT in VASP 6.6.1, with the potentials In_d, Ga_d_GW, Zn, O and H, at 450 eV, in a periodic amorphous cell of about 72 metal atoms, made self-consistent at the one k-point (¼, ¼, ¼). Each run begins with a rough one in PBEsol, which in a charged cell gives a BRMIX warning, as it starts from neutral atoms. Every run is a single point at a structure that r²SCAN relaxed in our DFT code, in a cell that a learned potential had quenched. A defect's structure is a minimum from a search about one site. It needn't be the lowest there, nor its charge the stable one. The cell has one defect for about 100 O, and a uniform background cancels any charge. Its O are matched to the perfect film's by the least movement, which also names any vacant site, and a distance from the defect is from the nearest of that site and its H. r²SCAN and LAK are meta-GGAs, and HSE06 is a screened hybrid. A shift is a core electron's binding energy, as XPS sees it, less its element's mean in the perfect cell. An initial-state shift has no hole, and is that of the depth of r²SCAN's 1s level, for the metals too. A shift with the hole comes from the cost in total energy of taking an electron from one atom's O 1s, In 3d, Ga 2p or Zn 2p shell and out of the cell, while the valence electrons relax, without spin, and the atoms and the other core electrons are held. That cost less the 1s level's depth is set against its mean over eight O, or two atoms of that metal, drawn at random from the perfect cell, and the difference is added to the initial-state shift. A defect's cell is aligned with the perfect one on the levels of the half of the atoms that lie furthest from the defect. The atoms described are any hydroxyl's O, the nearest metal to any H on metal and, where electrons are trapped, the nearby metal or pair of metals whose spheres gain most s electrons in r²SCAN. Beside an H, those must also match the metals that hold the electrons in our DFT code. If that leaves no O or no metal, the most changed one is added, which is that within 4 Å whose 1s level the defect moves most, up or down. In, Ga and Zn count as bonded to O within 2.65, 2.35 and 2.5 Å, and to H within 2.45, 2.2 and 2.25, and H to O within 1.3. An initial-state shift can have the wrong sign beside a defect: in our first 450 or so defects, r²SCAN's hole added 0.4 to 1.0 eV at a hydroxyl, and took 0.3 to 1.0 eV from a metal with trapped electrons, 0.2 ± 0.1 from a hydride's metal and 0.1 ± 0.2 from an O beside a vacancy. Beside a charged defect that was alone, with no free carriers, the shifts would be roughly 0.2 eV higher for each positive charge and lower for each negative one, which can be 100% of them, and that isn't added. The few drawn atoms leave the zero of the shifts with a hole unsure by about 0.04 eV, or 8% of a shift of 0.5 eV. In five defects' cells, a cutoff of 600 eV or four k-points moved r²SCAN's shifts by at most 0.01 eV, or 2% of their mean size. Between gases, such shifts were within about 5% of those of PySCF with all electrons, though each metal had only two or three gases. No larger cell was tried, and no second code has repeated a film. Against hydroxyls' measured O 1s shifts in eight crystalline hydroxides and oxyhydroxides, r²SCAN's were 14% (0.16 eV) off on average, mostly too small, which passes our bar of 25%. LAK's and HSE06's were 12% off. In amorphous InGaZnO₄, ZnGa₂O₄ and ZnAl₂O₄, seven separations of O 1s from a metal's line, less the same in that metal's own oxide, were 92% (0.23 eV) off in r²SCAN, which misses that bar, though the sources themselves scatter by 0.1 to 0.3 eV. The shifts of metal–metal bonds in GaSe and InSe had the right sign and were 33% too small, but are too few for a test. No shift at a vacancy or a hydride was checked. Sites with no such form, which can be most of them, give no value. Two sites that lead to one form count once, and a quantity is over those that have it in all its methods. The methods share their atoms, so they can agree on a difference that is only the sample's scatter."], "members": [{"member": "In:Ga:Zn = 3:1:0, cooled at 10 K/ps", "note": "Over 8 values, with a standard error of about 0.10.", "r²SCAN": -0.24, "LAK": -0.25, "HSE06": -0.25}, {"member": "In:Ga:Zn = 3:1:1, cooled at 10 K/ps", "note": "Over 8 values, with a standard error of about 0.20. In 1, the form relaxes to another structure in HSE06. In 1, the form leaves a lasting rearrangement of the film.", "r²SCAN": 0.0, "LAK": -0.01, "HSE06": 0.0}, {"member": "In:Ga:Zn = 3:1:2, cooled at 10 K/ps", "note": "Over 8 values, with a standard error of about 0.14. In 3, the form leaves a lasting rearrangement of the film. In 1, the form lies over another that a wider search found at its site.", "r²SCAN": -0.09, "LAK": -0.1, "HSE06": -0.11}], "agreement": {"margin": 0.28, "all methods": {"on_each_member's_sign": {"agree": 0, "disagree": 0, "too_close_to_tell": 3}, "on_each_pair's_order": {"agree": 0, "disagree": 0, "too_close_to_tell": 3}}, "LAK against r²SCAN": {"on_each_member's_sign": {"agree": 0, "disagree": 0, "too_close_to_tell": 3}, "on_each_pair's_order": {"agree": 0, "disagree": 0, "too_close_to_tell": 3}, "mean_difference": -0.01, "mean_absolute_difference_as_percent_of_the_mean_size": null, "mean_absolute_difference_in_changes_between_members_as_percent_of_their_mean_size": null}, "HSE06 against r²SCAN": {"on_each_member's_sign": {"agree": 0, "disagree": 0, "too_close_to_tell": 3}, "on_each_pair's_order": {"agree": 0, "disagree": 0, "too_close_to_tell": 3}, "mean_difference": -0.01, "mean_absolute_difference_as_percent_of_the_mean_size": null, "mean_absolute_difference_in_changes_between_members_as_percent_of_their_mean_size": null}}}, {"quantity": "the mean over a film of the change from the perfect film in the mean initial-state shift of the O other than a hydroxyl's within 4 Å of the defect at charge +2, in eV", "methods_and_checks": ["Plane-wave PAW DFT in VASP 6.6.1, with the potentials In_d, Ga_d_GW, Zn, O and H, at 450 eV, in a periodic amorphous cell of about 72 metal atoms, made self-consistent at the one k-point (¼, ¼, ¼). Each run begins with a rough one in PBEsol, which in a charged cell gives a BRMIX warning, as it starts from neutral atoms. Every run is a single point at a structure that r²SCAN relaxed in our DFT code, in a cell that a learned potential had quenched. A defect's structure is a minimum from a search about one site. It needn't be the lowest there, nor its charge the stable one. The cell has one defect for about 100 O, and a uniform background cancels any charge. Its O are matched to the perfect film's by the least movement, which also names any vacant site, and a distance from the defect is from the nearest of that site and its H. r²SCAN and LAK are meta-GGAs, and HSE06 is a screened hybrid. A shift is a core electron's binding energy, as XPS sees it, less its element's mean in the perfect cell. An initial-state shift has no hole, and is that of the depth of r²SCAN's 1s level, for the metals too. A shift with the hole comes from the cost in total energy of taking an electron from one atom's O 1s, In 3d, Ga 2p or Zn 2p shell and out of the cell, while the valence electrons relax, without spin, and the atoms and the other core electrons are held. That cost less the 1s level's depth is set against its mean over eight O, or two atoms of that metal, drawn at random from the perfect cell, and the difference is added to the initial-state shift. A defect's cell is aligned with the perfect one on the levels of the half of the atoms that lie furthest from the defect. The atoms described are any hydroxyl's O, the nearest metal to any H on metal and, where electrons are trapped, the nearby metal or pair of metals whose spheres gain most s electrons in r²SCAN. Beside an H, those must also match the metals that hold the electrons in our DFT code. If that leaves no O or no metal, the most changed one is added, which is that within 4 Å whose 1s level the defect moves most, up or down. In, Ga and Zn count as bonded to O within 2.65, 2.35 and 2.5 Å, and to H within 2.45, 2.2 and 2.25, and H to O within 1.3. An initial-state shift can have the wrong sign beside a defect: in our first 450 or so defects, r²SCAN's hole added 0.4 to 1.0 eV at a hydroxyl, and took 0.3 to 1.0 eV from a metal with trapped electrons, 0.2 ± 0.1 from a hydride's metal and 0.1 ± 0.2 from an O beside a vacancy. Beside a charged defect that was alone, with no free carriers, the shifts would be roughly 0.2 eV higher for each positive charge and lower for each negative one, which can be 100% of them, and that isn't added. The few drawn atoms leave the zero of the shifts with a hole unsure by about 0.04 eV, or 8% of a shift of 0.5 eV. In five defects' cells, a cutoff of 600 eV or four k-points moved r²SCAN's shifts by at most 0.01 eV, or 2% of their mean size. Between gases, such shifts were within about 5% of those of PySCF with all electrons, though each metal had only two or three gases. No larger cell was tried, and no second code has repeated a film. Against hydroxyls' measured O 1s shifts in eight crystalline hydroxides and oxyhydroxides, r²SCAN's were 14% (0.16 eV) off on average, mostly too small, which passes our bar of 25%. LAK's and HSE06's were 12% off. In amorphous InGaZnO₄, ZnGa₂O₄ and ZnAl₂O₄, seven separations of O 1s from a metal's line, less the same in that metal's own oxide, were 92% (0.23 eV) off in r²SCAN, which misses that bar, though the sources themselves scatter by 0.1 to 0.3 eV. The shifts of metal–metal bonds in GaSe and InSe had the right sign and were 33% too small, but are too few for a test. No shift at a vacancy or a hydride was checked. Sites with no such form, which can be most of them, give no value. Two sites that lead to one form count once, and a quantity is over those that have it in all its methods. The methods share their atoms, so they can agree on a difference that is only the sample's scatter."], "members": [{"member": "In:Ga:Zn = 3:1:0, cooled at 10 K/ps", "note": "Over 8 values, with a standard error of about 0.02. In 1, the form leaves a lasting rearrangement of the film.", "r²SCAN": 0.18}, {"member": "In:Ga:Zn = 3:1:1, cooled at 10 K/ps", "note": "Over 8 values, with a standard error of about 0.04. In 1, the form leaves a lasting rearrangement of the film.", "r²SCAN": 0.12}, {"member": "In:Ga:Zn = 3:1:2, cooled at 10 K/ps", "note": "Over 7 values, with a standard error of about 0.03. In 2, the form leaves a lasting rearrangement of the film.", "r²SCAN": 0.13}]}, {"quantity": "the mean over a film of the change from the perfect film in the mean initial-state shift of the O within 4 Å of the defect at charge 0, in eV", "methods_and_checks": ["Plane-wave PAW DFT in VASP 6.6.1, with the potentials In_d, Ga_d_GW, Zn, O and H, at 450 eV, in a periodic amorphous cell of about 72 metal atoms, made self-consistent at the one k-point (¼, ¼, ¼). Each run begins with a rough one in PBEsol, which in a charged cell gives a BRMIX warning, as it starts from neutral atoms. Every run is a single point at a structure that r²SCAN relaxed in our DFT code, in a cell that a learned potential had quenched. A defect's structure is a minimum from a search about one site. It needn't be the lowest there, nor its charge the stable one. The cell has one defect for about 100 O, and a uniform background cancels any charge. Its O are matched to the perfect film's by the least movement, which also names any vacant site, and a distance from the defect is from the nearest of that site and its H. r²SCAN and LAK are meta-GGAs, and HSE06 is a screened hybrid. A shift is a core electron's binding energy, as XPS sees it, less its element's mean in the perfect cell. An initial-state shift has no hole, and is that of the depth of r²SCAN's 1s level, for the metals too. A shift with the hole comes from the cost in total energy of taking an electron from one atom's O 1s, In 3d, Ga 2p or Zn 2p shell and out of the cell, while the valence electrons relax, without spin, and the atoms and the other core electrons are held. That cost less the 1s level's depth is set against its mean over eight O, or two atoms of that metal, drawn at random from the perfect cell, and the difference is added to the initial-state shift. A defect's cell is aligned with the perfect one on the levels of the half of the atoms that lie furthest from the defect. The atoms described are any hydroxyl's O, the nearest metal to any H on metal and, where electrons are trapped, the nearby metal or pair of metals whose spheres gain most s electrons in r²SCAN. Beside an H, those must also match the metals that hold the electrons in our DFT code. If that leaves no O or no metal, the most changed one is added, which is that within 4 Å whose 1s level the defect moves most, up or down. In, Ga and Zn count as bonded to O within 2.65, 2.35 and 2.5 Å, and to H within 2.45, 2.2 and 2.25, and H to O within 1.3. An initial-state shift can have the wrong sign beside a defect: in our first 450 or so defects, r²SCAN's hole added 0.4 to 1.0 eV at a hydroxyl, and took 0.3 to 1.0 eV from a metal with trapped electrons, 0.2 ± 0.1 from a hydride's metal and 0.1 ± 0.2 from an O beside a vacancy. Beside a charged defect that was alone, with no free carriers, the shifts would be roughly 0.2 eV higher for each positive charge and lower for each negative one, which can be 100% of them, and that isn't added. The few drawn atoms leave the zero of the shifts with a hole unsure by about 0.04 eV, or 8% of a shift of 0.5 eV. In five defects' cells, a cutoff of 600 eV or four k-points moved r²SCAN's shifts by at most 0.01 eV, or 2% of their mean size. Between gases, such shifts were within about 5% of those of PySCF with all electrons, though each metal had only two or three gases. No larger cell was tried, and no second code has repeated a film. Against hydroxyls' measured O 1s shifts in eight crystalline hydroxides and oxyhydroxides, r²SCAN's were 14% (0.16 eV) off on average, mostly too small, which passes our bar of 25%. LAK's and HSE06's were 12% off. In amorphous InGaZnO₄, ZnGa₂O₄ and ZnAl₂O₄, seven separations of O 1s from a metal's line, less the same in that metal's own oxide, were 92% (0.23 eV) off in r²SCAN, which misses that bar, though the sources themselves scatter by 0.1 to 0.3 eV. The shifts of metal–metal bonds in GaSe and InSe had the right sign and were 33% too small, but are too few for a test. No shift at a vacancy or a hydride was checked. Sites with no such form, which can be most of them, give no value. Two sites that lead to one form count once, and a quantity is over those that have it in all its methods. The methods share their atoms, so they can agree on a difference that is only the sample's scatter."], "members": [{"member": "In:Ga:Zn = 3:1:0, cooled at 10 K/ps", "note": "Over 8 values, with a standard error of about 0.01.", "r²SCAN": 0.02}, {"member": "In:Ga:Zn = 3:1:1, cooled at 10 K/ps", "note": "Over 8 values, with a standard error of about 0.04. In 1, the form relaxes to another structure in HSE06. In 1, the form leaves a lasting rearrangement of the film.", "r²SCAN": 0.01}, {"member": "In:Ga:Zn = 3:1:2, cooled at 10 K/ps", "note": "Over 8 values, with a standard error of about 0.05. In 3, the form leaves a lasting rearrangement of the film. In 1, the form lies over another that a wider search found at its site.", "r²SCAN": 0.0}]}, {"quantity": "the mean over a film of the change from the perfect film in the number of the cell's O other than a hydroxyl's with an initial-state shift of over +0.8 eV at charge +2", "methods_and_checks": ["Plane-wave PAW DFT in VASP 6.6.1, with the potentials In_d, Ga_d_GW, Zn, O and H, at 450 eV, in a periodic amorphous cell of about 72 metal atoms, made self-consistent at the one k-point (¼, ¼, ¼). Each run begins with a rough one in PBEsol, which in a charged cell gives a BRMIX warning, as it starts from neutral atoms. Every run is a single point at a structure that r²SCAN relaxed in our DFT code, in a cell that a learned potential had quenched. A defect's structure is a minimum from a search about one site. It needn't be the lowest there, nor its charge the stable one. The cell has one defect for about 100 O, and a uniform background cancels any charge. Its O are matched to the perfect film's by the least movement, which also names any vacant site, and a distance from the defect is from the nearest of that site and its H. r²SCAN and LAK are meta-GGAs, and HSE06 is a screened hybrid. A shift is a core electron's binding energy, as XPS sees it, less its element's mean in the perfect cell. An initial-state shift has no hole, and is that of the depth of r²SCAN's 1s level, for the metals too. A shift with the hole comes from the cost in total energy of taking an electron from one atom's O 1s, In 3d, Ga 2p or Zn 2p shell and out of the cell, while the valence electrons relax, without spin, and the atoms and the other core electrons are held. That cost less the 1s level's depth is set against its mean over eight O, or two atoms of that metal, drawn at random from the perfect cell, and the difference is added to the initial-state shift. A defect's cell is aligned with the perfect one on the levels of the half of the atoms that lie furthest from the defect. The atoms described are any hydroxyl's O, the nearest metal to any H on metal and, where electrons are trapped, the nearby metal or pair of metals whose spheres gain most s electrons in r²SCAN. Beside an H, those must also match the metals that hold the electrons in our DFT code. If that leaves no O or no metal, the most changed one is added, which is that within 4 Å whose 1s level the defect moves most, up or down. In, Ga and Zn count as bonded to O within 2.65, 2.35 and 2.5 Å, and to H within 2.45, 2.2 and 2.25, and H to O within 1.3. An initial-state shift can have the wrong sign beside a defect: in our first 450 or so defects, r²SCAN's hole added 0.4 to 1.0 eV at a hydroxyl, and took 0.3 to 1.0 eV from a metal with trapped electrons, 0.2 ± 0.1 from a hydride's metal and 0.1 ± 0.2 from an O beside a vacancy. Beside a charged defect that was alone, with no free carriers, the shifts would be roughly 0.2 eV higher for each positive charge and lower for each negative one, which can be 100% of them, and that isn't added. The few drawn atoms leave the zero of the shifts with a hole unsure by about 0.04 eV, or 8% of a shift of 0.5 eV. In five defects' cells, a cutoff of 600 eV or four k-points moved r²SCAN's shifts by at most 0.01 eV, or 2% of their mean size. Between gases, such shifts were within about 5% of those of PySCF with all electrons, though each metal had only two or three gases. No larger cell was tried, and no second code has repeated a film. Against hydroxyls' measured O 1s shifts in eight crystalline hydroxides and oxyhydroxides, r²SCAN's were 14% (0.16 eV) off on average, mostly too small, which passes our bar of 25%. LAK's and HSE06's were 12% off. In amorphous InGaZnO₄, ZnGa₂O₄ and ZnAl₂O₄, seven separations of O 1s from a metal's line, less the same in that metal's own oxide, were 92% (0.23 eV) off in r²SCAN, which misses that bar, though the sources themselves scatter by 0.1 to 0.3 eV. The shifts of metal–metal bonds in GaSe and InSe had the right sign and were 33% too small, but are too few for a test. No shift at a vacancy or a hydride was checked. Sites with no such form, which can be most of them, give no value. Two sites that lead to one form count once, and a quantity is over those that have it in all its methods. The methods share their atoms, so they can agree on a difference that is only the sample's scatter."], "members": [{"member": "In:Ga:Zn = 3:1:0, cooled at 10 K/ps", "note": "Over 8 values, with a standard error of about 0.38. In 1, the form leaves a lasting rearrangement of the film.", "r²SCAN": 0.5}, {"member": "In:Ga:Zn = 3:1:1, cooled at 10 K/ps", "note": "Over 8 values, with a standard error of about 0.42. In 1, the form leaves a lasting rearrangement of the film.", "r²SCAN": 0.38}, {"member": "In:Ga:Zn = 3:1:2, cooled at 10 K/ps", "note": "Over 7 values, with a standard error of about 0.48. In 2, the form leaves a lasting rearrangement of the film.", "r²SCAN": 0.43}]}, {"quantity": "the mean over a film of the change from the perfect film in the number of the cell's O with an initial-state shift of over +0.8 eV at charge 0", "methods_and_checks": ["Plane-wave PAW DFT in VASP 6.6.1, with the potentials In_d, Ga_d_GW, Zn, O and H, at 450 eV, in a periodic amorphous cell of about 72 metal atoms, made self-consistent at the one k-point (¼, ¼, ¼). Each run begins with a rough one in PBEsol, which in a charged cell gives a BRMIX warning, as it starts from neutral atoms. Every run is a single point at a structure that r²SCAN relaxed in our DFT code, in a cell that a learned potential had quenched. A defect's structure is a minimum from a search about one site. It needn't be the lowest there, nor its charge the stable one. The cell has one defect for about 100 O, and a uniform background cancels any charge. Its O are matched to the perfect film's by the least movement, which also names any vacant site, and a distance from the defect is from the nearest of that site and its H. r²SCAN and LAK are meta-GGAs, and HSE06 is a screened hybrid. A shift is a core electron's binding energy, as XPS sees it, less its element's mean in the perfect cell. An initial-state shift has no hole, and is that of the depth of r²SCAN's 1s level, for the metals too. A shift with the hole comes from the cost in total energy of taking an electron from one atom's O 1s, In 3d, Ga 2p or Zn 2p shell and out of the cell, while the valence electrons relax, without spin, and the atoms and the other core electrons are held. That cost less the 1s level's depth is set against its mean over eight O, or two atoms of that metal, drawn at random from the perfect cell, and the difference is added to the initial-state shift. A defect's cell is aligned with the perfect one on the levels of the half of the atoms that lie furthest from the defect. The atoms described are any hydroxyl's O, the nearest metal to any H on metal and, where electrons are trapped, the nearby metal or pair of metals whose spheres gain most s electrons in r²SCAN. Beside an H, those must also match the metals that hold the electrons in our DFT code. If that leaves no O or no metal, the most changed one is added, which is that within 4 Å whose 1s level the defect moves most, up or down. In, Ga and Zn count as bonded to O within 2.65, 2.35 and 2.5 Å, and to H within 2.45, 2.2 and 2.25, and H to O within 1.3. An initial-state shift can have the wrong sign beside a defect: in our first 450 or so defects, r²SCAN's hole added 0.4 to 1.0 eV at a hydroxyl, and took 0.3 to 1.0 eV from a metal with trapped electrons, 0.2 ± 0.1 from a hydride's metal and 0.1 ± 0.2 from an O beside a vacancy. Beside a charged defect that was alone, with no free carriers, the shifts would be roughly 0.2 eV higher for each positive charge and lower for each negative one, which can be 100% of them, and that isn't added. The few drawn atoms leave the zero of the shifts with a hole unsure by about 0.04 eV, or 8% of a shift of 0.5 eV. In five defects' cells, a cutoff of 600 eV or four k-points moved r²SCAN's shifts by at most 0.01 eV, or 2% of their mean size. Between gases, such shifts were within about 5% of those of PySCF with all electrons, though each metal had only two or three gases. No larger cell was tried, and no second code has repeated a film. Against hydroxyls' measured O 1s shifts in eight crystalline hydroxides and oxyhydroxides, r²SCAN's were 14% (0.16 eV) off on average, mostly too small, which passes our bar of 25%. LAK's and HSE06's were 12% off. In amorphous InGaZnO₄, ZnGa₂O₄ and ZnAl₂O₄, seven separations of O 1s from a metal's line, less the same in that metal's own oxide, were 92% (0.23 eV) off in r²SCAN, which misses that bar, though the sources themselves scatter by 0.1 to 0.3 eV. The shifts of metal–metal bonds in GaSe and InSe had the right sign and were 33% too small, but are too few for a test. No shift at a vacancy or a hydride was checked. Sites with no such form, which can be most of them, give no value. Two sites that lead to one form count once, and a quantity is over those that have it in all its methods. The methods share their atoms, so they can agree on a difference that is only the sample's scatter."], "members": [{"member": "In:Ga:Zn = 3:1:0, cooled at 10 K/ps", "note": "Over 8 values, with a standard error of about 0.12.", "r²SCAN": -0.12}, {"member": "In:Ga:Zn = 3:1:1, cooled at 10 K/ps", "note": "Over 8 values, with a standard error of about 0.46. In 1, the form relaxes to another structure in HSE06. In 1, the form leaves a lasting rearrangement of the film.", "r²SCAN": 0.0}, {"member": "In:Ga:Zn = 3:1:2, cooled at 10 K/ps", "note": "Over 8 values, with a standard error of about 0.33. In 3, the form leaves a lasting rearrangement of the film. In 1, the form lies over another that a wider search found at its site.", "r²SCAN": -0.5}]}, {"quantity": "the mean over a film of the In 3d shift of the nearest metal to an H on metal at charge +2, with the hole, in eV", "methods_and_checks": ["Plane-wave PAW DFT in VASP 6.6.1, with the potentials In_d, Ga_d_GW, Zn, O and H, at 450 eV, in a periodic amorphous cell of about 72 metal atoms, made self-consistent at the one k-point (¼, ¼, ¼). Each run begins with a rough one in PBEsol, which in a charged cell gives a BRMIX warning, as it starts from neutral atoms. Every run is a single point at a structure that r²SCAN relaxed in our DFT code, in a cell that a learned potential had quenched. A defect's structure is a minimum from a search about one site. It needn't be the lowest there, nor its charge the stable one. The cell has one defect for about 100 O, and a uniform background cancels any charge. Its O are matched to the perfect film's by the least movement, which also names any vacant site, and a distance from the defect is from the nearest of that site and its H. r²SCAN and LAK are meta-GGAs, and HSE06 is a screened hybrid. A shift is a core electron's binding energy, as XPS sees it, less its element's mean in the perfect cell. An initial-state shift has no hole, and is that of the depth of r²SCAN's 1s level, for the metals too. A shift with the hole comes from the cost in total energy of taking an electron from one atom's O 1s, In 3d, Ga 2p or Zn 2p shell and out of the cell, while the valence electrons relax, without spin, and the atoms and the other core electrons are held. That cost less the 1s level's depth is set against its mean over eight O, or two atoms of that metal, drawn at random from the perfect cell, and the difference is added to the initial-state shift. A defect's cell is aligned with the perfect one on the levels of the half of the atoms that lie furthest from the defect. The atoms described are any hydroxyl's O, the nearest metal to any H on metal and, where electrons are trapped, the nearby metal or pair of metals whose spheres gain most s electrons in r²SCAN. Beside an H, those must also match the metals that hold the electrons in our DFT code. If that leaves no O or no metal, the most changed one is added, which is that within 4 Å whose 1s level the defect moves most, up or down. In, Ga and Zn count as bonded to O within 2.65, 2.35 and 2.5 Å, and to H within 2.45, 2.2 and 2.25, and H to O within 1.3. An initial-state shift can have the wrong sign beside a defect: in our first 450 or so defects, r²SCAN's hole added 0.4 to 1.0 eV at a hydroxyl, and took 0.3 to 1.0 eV from a metal with trapped electrons, 0.2 ± 0.1 from a hydride's metal and 0.1 ± 0.2 from an O beside a vacancy. Beside a charged defect that was alone, with no free carriers, the shifts would be roughly 0.2 eV higher for each positive charge and lower for each negative one, which can be 100% of them, and that isn't added. The few drawn atoms leave the zero of the shifts with a hole unsure by about 0.04 eV, or 8% of a shift of 0.5 eV. In five defects' cells, a cutoff of 600 eV or four k-points moved r²SCAN's shifts by at most 0.01 eV, or 2% of their mean size. Between gases, such shifts were within about 5% of those of PySCF with all electrons, though each metal had only two or three gases. No larger cell was tried, and no second code has repeated a film. Against hydroxyls' measured O 1s shifts in eight crystalline hydroxides and oxyhydroxides, r²SCAN's were 14% (0.16 eV) off on average, mostly too small, which passes our bar of 25%. LAK's and HSE06's were 12% off. In amorphous InGaZnO₄, ZnGa₂O₄ and ZnAl₂O₄, seven separations of O 1s from a metal's line, less the same in that metal's own oxide, were 92% (0.23 eV) off in r²SCAN, which misses that bar, though the sources themselves scatter by 0.1 to 0.3 eV. The shifts of metal–metal bonds in GaSe and InSe had the right sign and were 33% too small, but are too few for a test. No shift at a vacancy or a hydride was checked. Sites with no such form, which can be most of them, give no value. Two sites that lead to one form count once, and a quantity is over those that have it in all its methods. The methods share their atoms, so they can agree on a difference that is only the sample's scatter."], "members": [{"member": "In:Ga:Zn = 3:1:1, cooled at 10 K/ps", "note": "Over 4 values, with a standard error of about 0.12.", "r²SCAN": 0.17, "LAK": 0.18, "HSE06": 0.16}, {"member": "In:Ga:Zn = 3:1:2, cooled at 10 K/ps", "note": "Over 4 values, with a standard error of about 0.14. In 1, the form leaves a lasting rearrangement of the film.", "r²SCAN": 0.26, "LAK": 0.25, "HSE06": 0.27}], "agreement": {"margin": 0.2, "all methods": {"on_each_member's_sign": {"agree": 1, "disagree": 0, "too_close_to_tell": 1}, "on_each_pair's_order": {"agree": 0, "disagree": 0, "too_close_to_tell": 1}}, "LAK against r²SCAN": {"on_each_member's_sign": {"agree": 1, "disagree": 0, "too_close_to_tell": 1}, "on_each_pair's_order": {"agree": 0, "disagree": 0, "too_close_to_tell": 1}, "mean_difference": 0.0, "mean_absolute_difference_as_percent_of_the_mean_size": 4.7, "mean_absolute_difference_in_changes_between_members_as_percent_of_their_mean_size": null}, "HSE06 against r²SCAN": {"on_each_member's_sign": {"agree": 1, "disagree": 0, "too_close_to_tell": 1}, "on_each_pair's_order": {"agree": 0, "disagree": 0, "too_close_to_tell": 1}, "mean_difference": 0.0, "mean_absolute_difference_as_percent_of_the_mean_size": 4.7, "mean_absolute_difference_in_changes_between_members_as_percent_of_their_mean_size": null}}}, {"quantity": "the mean over a film of the Zn 2p shift of the nearest metal to an H on metal at charge 0, with the hole, in eV", "methods_and_checks": ["Plane-wave PAW DFT in VASP 6.6.1, with the potentials In_d, Ga_d_GW, Zn, O and H, at 450 eV, in a periodic amorphous cell of about 72 metal atoms, made self-consistent at the one k-point (¼, ¼, ¼). Each run begins with a rough one in PBEsol, which in a charged cell gives a BRMIX warning, as it starts from neutral atoms. Every run is a single point at a structure that r²SCAN relaxed in our DFT code, in a cell that a learned potential had quenched. A defect's structure is a minimum from a search about one site. It needn't be the lowest there, nor its charge the stable one. The cell has one defect for about 100 O, and a uniform background cancels any charge. Its O are matched to the perfect film's by the least movement, which also names any vacant site, and a distance from the defect is from the nearest of that site and its H. r²SCAN and LAK are meta-GGAs, and HSE06 is a screened hybrid. A shift is a core electron's binding energy, as XPS sees it, less its element's mean in the perfect cell. An initial-state shift has no hole, and is that of the depth of r²SCAN's 1s level, for the metals too. A shift with the hole comes from the cost in total energy of taking an electron from one atom's O 1s, In 3d, Ga 2p or Zn 2p shell and out of the cell, while the valence electrons relax, without spin, and the atoms and the other core electrons are held. That cost less the 1s level's depth is set against its mean over eight O, or two atoms of that metal, drawn at random from the perfect cell, and the difference is added to the initial-state shift. A defect's cell is aligned with the perfect one on the levels of the half of the atoms that lie furthest from the defect. The atoms described are any hydroxyl's O, the nearest metal to any H on metal and, where electrons are trapped, the nearby metal or pair of metals whose spheres gain most s electrons in r²SCAN. Beside an H, those must also match the metals that hold the electrons in our DFT code. If that leaves no O or no metal, the most changed one is added, which is that within 4 Å whose 1s level the defect moves most, up or down. In, Ga and Zn count as bonded to O within 2.65, 2.35 and 2.5 Å, and to H within 2.45, 2.2 and 2.25, and H to O within 1.3. An initial-state shift can have the wrong sign beside a defect: in our first 450 or so defects, r²SCAN's hole added 0.4 to 1.0 eV at a hydroxyl, and took 0.3 to 1.0 eV from a metal with trapped electrons, 0.2 ± 0.1 from a hydride's metal and 0.1 ± 0.2 from an O beside a vacancy. Beside a charged defect that was alone, with no free carriers, the shifts would be roughly 0.2 eV higher for each positive charge and lower for each negative one, which can be 100% of them, and that isn't added. The few drawn atoms leave the zero of the shifts with a hole unsure by about 0.04 eV, or 8% of a shift of 0.5 eV. In five defects' cells, a cutoff of 600 eV or four k-points moved r²SCAN's shifts by at most 0.01 eV, or 2% of their mean size. Between gases, such shifts were within about 5% of those of PySCF with all electrons, though each metal had only two or three gases. No larger cell was tried, and no second code has repeated a film. Against hydroxyls' measured O 1s shifts in eight crystalline hydroxides and oxyhydroxides, r²SCAN's were 14% (0.16 eV) off on average, mostly too small, which passes our bar of 25%. LAK's and HSE06's were 12% off. In amorphous InGaZnO₄, ZnGa₂O₄ and ZnAl₂O₄, seven separations of O 1s from a metal's line, less the same in that metal's own oxide, were 92% (0.23 eV) off in r²SCAN, which misses that bar, though the sources themselves scatter by 0.1 to 0.3 eV. The shifts of metal–metal bonds in GaSe and InSe had the right sign and were 33% too small, but are too few for a test. No shift at a vacancy or a hydride was checked. Sites with no such form, which can be most of them, give no value. Two sites that lead to one form count once, and a quantity is over those that have it in all its methods. The methods share their atoms, so they can agree on a difference that is only the sample's scatter."], "members": [{"member": "In:Ga:Zn = 3:1:1, cooled at 10 K/ps", "note": "Over 7 values, with a standard error of about 0.09. In 1, the form relaxes to another structure in HSE06. In 1, the form leaves a lasting rearrangement of the film.", "r²SCAN": 0.09, "LAK": 0.07, "HSE06": 0.09}, {"member": "In:Ga:Zn = 3:1:2, cooled at 10 K/ps", "note": "Over 5 values, with a standard error of about 0.14. In 1, the form leaves a lasting rearrangement of the film. In 1, the form lies over another that a wider search found at its site.", "r²SCAN": 0.01, "LAK": -0.01, "HSE06": 0.0}], "agreement": {"margin": 0.19, "all methods": {"on_each_member's_sign": {"agree": 0, "disagree": 0, "too_close_to_tell": 2}, "on_each_pair's_order": {"agree": 0, "disagree": 0, "too_close_to_tell": 1}}, "LAK against r²SCAN": {"on_each_member's_sign": {"agree": 0, "disagree": 0, "too_close_to_tell": 2}, "on_each_pair's_order": {"agree": 0, "disagree": 0, "too_close_to_tell": 1}, "mean_difference": -0.02, "mean_absolute_difference_as_percent_of_the_mean_size": null, "mean_absolute_difference_in_changes_between_members_as_percent_of_their_mean_size": null}, "HSE06 against r²SCAN": {"on_each_member's_sign": {"agree": 0, "disagree": 0, "too_close_to_tell": 2}, "on_each_pair's_order": {"agree": 0, "disagree": 0, "too_close_to_tell": 1}, "mean_difference": -0.005, "mean_absolute_difference_as_percent_of_the_mean_size": null, "mean_absolute_difference_in_changes_between_members_as_percent_of_their_mean_size": null}}}]}